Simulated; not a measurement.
{"formula": "NdB3O6", "space_group": "C2/c", "property": "lattice thermal conductivity", "of": {"temperature_K": 600}, "method": {"name": "the phonons' Boltzmann equation with three-phonon, four-phonon and isotope scattering, and wave-like tunnelling between branches, on forces from r²SCAN", "program": "Our DFT code, phono3py 4.13 and FourPhonon 1.3, with our own scripts for the force constants", "known_error": "In our test of r²SCAN near 300 K on 44 crystals that are bonded in three dimensions, it lay typically 13% above single crystals' measured values and 50% above polycrystals', and one in ten was off by a factor of 2."}, "notes": ["The conductivity is a mean over directions, for the perfect lattice as it is at 0 K, whether or not that survives to this temperature.", "The force constants were fitted to the forces in 70 randomly displaced supercells, with Born charges found by perturbation theory in our DFT code with r²SCAN.", "The strongest bonds set the cubic forces' share, which says little of a loosely held atom.", "The carriers' medians are weighted by the heat that each mode carries, and that of the free path needn't be the product of the other two. These medians follow whichever modes still carry the heat, so more scattering can raise them.", "The carriers' speed along a direction is only its part that way, and the figures that name no direction are of the mean.", "Branches are counted from the lowest at each wavevector.", "The phonons' mesh has 350 wavevectors, and a listed mode's share of the heat is that of all its equivalent wavevectors together. The modes nearest Γ also stand for the longer waves that the mesh misses, so their shares, and those of the lowest frequencies, depend on the mesh. The four-phonon rates are sampled at random, so the lifetime and share of a mode that is scattered mostly that way can be far off.", "Tunnelling between branches is in the conductivity, and is left out of the shares of the heat and of the medians.", "The 4f levels of Nd, which scatter phonons and hold heat in a real crystal, are left out.", "An element's sites are numbered in the order in which the structure lists them.", "Wavevectors q are in the reciprocal axes of the conventional cell.", "Our tests of these vibrations against measurement had no crystal with a partly filled 4f shell in the core.", "The remaining notes are on the crystal's structure and ground state.", "A real form can lie above another if it is made at high pressure or temperature. DFT can also misrank two forms, as r²SCAN puts rutile above anatase, and hcp Co above bcc.", "Nd is calculated as trivalent, with its 4f electrons held in the core, so their moment and levels are left out. Its PAW file is pslibrary's, regenerated with an added f projector that was set by agreement with VASP.", "The gap in r²SCAN is usually too narrow, but the 4f levels that are left out, above all Pr's and Tb's, can really lie inside a wide gap, and make the real one narrower still."], "caution": "The crystal's structure or ground state is in some doubt; see the notes after the results.", "structure": {"cell": {"a": 9.8, "b": 8.102, "c": 6.37, "beta": 126.56}, "sites": [["Nd", "4e", 0, 0.1984, 0.25], ["B", "4e", 0, 0.7791, 0.25], ["B", "8f", 0.2254, 0.433, 0.0839], ["O", "8f", 0.1022, 0.3123, 0.9926], ["O", "8f", 0.1056, 0.1118, 0.712], ["O", "8f", 0.2006, 0.4121, 0.5009]], "relaxed_in": "r²SCAN", "starting_structure": "a measured one from the Crystallography Open Database"}, "values": {"conductivity_W_per_m_K": 3.6, "conductivity_by_axis_W_per_m_K": {"a": 4.6, "b": 2.0, "c": 2.1}, "principal_conductivities_W_per_m_K": [2.0, 2.0, 6.6], "isotopically_pure_conductivity_W_per_m_K": 3.6, "conductivity_in_100_nm_grains_W_per_m_K": 3.2, "conductivity_by_axis_within_one_100_nm_grain_W_per_m_K": {"a": 4.2, "b": 1.8, "c": 1.8}, "frequency_below_which_heat_is_carried_in_100_nm_grains_cm-1": {"50%": 147, "90%": 833}, "percent_of_heat_by_the_lowest_three_branches_in_100_nm_grains": 45, "lattice_thermal_diffusivity_mm2_per_s": 1.1, "isochoric_heat_capacity_MJ_per_m3_K": 3.31, "heat_carriers": {"median_free_path_nm": 2.6, "median_speed_km_per_s": 3.5, "median_lifetime_ps": 1.4, "percent_of_heat_capacity_that_carries_half_the_heat": 3.4}, "heat_carriers_along_the_best_direction": {"median_speed_km_per_s": 3.1, "median_lifetime_ps": 0.6, "percent_of_heat_capacity_that_carries_half_the_heat": 5.2}, "heat_carriers_along_the_worst_direction": {"median_speed_km_per_s": 2.5, "median_lifetime_ps": 2.6, "percent_of_heat_capacity_that_carries_half_the_heat": 0.3}, "frequency_below_which_heat_is_carried_cm-1": {"50%": 111, "90%": 808}, "percent_of_heat_by_frequency_cm-1": {"0 to 100": 48, "100 to 200": 12, "200 to 300": 6, "300 to 400": 3, "400 to 500": 5, "500 to 600": 3, "600 to 700": 9, "700 to 800": 3, "800 to 900": 5, "over 900": 5}, "percent_of_heat_by_branch": {"1": 16, "2": 19, "3": 15, "4": 2, "5": 1, "6": 1, "7 to 60": 45}, "modes_that_carry_the_most_heat": [{"branch": 3, "at": "q = (1/5, 0, 0)", "equivalent_wavevectors": 2, "frequency_cm-1": 70, "speed_km_per_s": 7.4, "lifetime_ps": 6.7, "percent_of_heat": 2.7}, {"branch": 2, "at": "q = (1/5, 0, −1/7)", "equivalent_wavevectors": 2, "frequency_cm-1": 29, "speed_km_per_s": 4.4, "lifetime_ps": 17, "percent_of_heat": 2.4}, {"branch": 3, "at": "q = (0, 0, 1/7)", "equivalent_wavevectors": 2, "frequency_cm-1": 65, "speed_km_per_s": 7.0, "lifetime_ps": 5.5, "percent_of_heat": 2.0}, {"branch": 3, "at": "q = (1/5, 0, −1/7)", "equivalent_wavevectors": 2, "frequency_cm-1": 49, "speed_km_per_s": 6.0, "lifetime_ps": 7.3, "percent_of_heat": 1.9}, {"branch": 2, "at": "q = (1/5, 1/5, 0)", "equivalent_wavevectors": 4, "frequency_cm-1": 48, "speed_km_per_s": 3.7, "lifetime_ps": 10, "percent_of_heat": 1.8}, {"branch": 2, "at": "q = (0, 0, 1/7)", "equivalent_wavevectors": 2, "frequency_cm-1": 43, "speed_km_per_s": 4.9, "lifetime_ps": 9.3, "percent_of_heat": 1.7}, {"branch": 3, "at": "q = (0, 1/5, 0)", "equivalent_wavevectors": 2, "frequency_cm-1": 61, "speed_km_per_s": 7.0, "lifetime_ps": 4.0, "percent_of_heat": 1.5}, {"branch": 2, "at": "q = (1/5, 1/5, −1/7)", "equivalent_wavevectors": 4, "frequency_cm-1": 53, "speed_km_per_s": 4.6, "lifetime_ps": 4.5, "percent_of_heat": 1.2}], "heat_capacity_weighted_anharmonic_linewidth_percent_of_frequency": 3.4, "cubic_forces_at_classical_thermal_displacements_percent_of_harmonic": 17, "four_phonon_percent_of_heat_carrying_phonons_scattering": 17, "tunnelling_percent_of_conductivity": 20}, "ground_state": {"method": "r²SCAN", "program": "our DFT code", "energy_above_hull_meV_per_atom": 11, "magnetic_order_without_4f_moments": "none"}, "notes_on_the_results": {"notes": ["The direction of the lowest principal value lies along b.", "The conductivity would be 19% higher without four-phonon scattering, and unchanged in the relaxation-time approximation.", "Our own correction for the longest sound waves, which phono3py's mesh samples poorly, gives 9% of the conductivity.", "The grains' walls are taken to scatter every phonon. The conductivity in grains includes 0.72 W/(m K) of tunnelling, which was calculated again with the walls' scattering added to the modes' widths. The values by axis within one grain include tunnelling.", "Tunnelling isn't calculated again for the mean values without four-phonon scattering and with one isotope of each element, but is held at 0.72 W/(m K).", "By the fitted force constants, the lowest optical mode at Γ is 108 cm⁻¹, moving the atoms mostly along c, with 78% of its kinetic energy on Nd and 19% on O (11% on O2); and the lowest mode of the waves that double the cell, at the zone-boundary point q = (1, 0, 0), is 54 cm⁻¹, moving the atoms mostly along a, with 48% of its kinetic energy on O (19% on O2 and 18% on O3) and 48% on Nd. A mode can be low because its atoms are heavy, so these shares needn't show which atom is held most loosely.", "A separate calculation of its harmonic spectrum, by frozen waves, found no imaginary mode at its own wavevectors.", "The remaining notes are on the crystal's structure and ground state.", "The crystal lies 11 meV per atom above another structure of this formula, one from the Materials Project in space group Pnma."]}, "run_times": {"this_property": ["Drawing of randomly displaced supercells: 2 s on 4 vCPUs (AMD EPYC).", "Our DFT code, r²SCAN single point, 68 runs: from 6 s (80 atoms, 4 k-points) to 29 s (80 atoms, 2×2×2 k-mesh) on 16 vCPUs (AMD EPYC), summing to 13 min.", "Our DFT code, r²SCAN single point, 6 runs (60 atoms, 4 k-points): 7 to 15 s each on 4 vCPUs (AMD EPYC), summing to 72 s.", "Our DFT code, r²SCAN DFPT permittivity and Born charges with their ground state (20 atoms, 48 k-points): 57 s on 16 vCPUs (AMD EPYC).", "phono3py and FourPhonon, phonon Boltzmann transport with three-phonon scattering and randomly sampled four-phonon processes, after a fit of force constants to given forces (20 atoms, 350 three-phonon q-points): 7.0 min on 16 vCPUs (AMD EPYC).", "Together these used 5.6 vCPU-hours."]}}